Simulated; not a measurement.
{"formula": "Al2TiO5", "space_group": "Cmcm", "property": "core-level binding energy in X-ray photoemission", "of": {"line": "Al 2p3/2"}, "method": {"name": "HSE06 without the valence electrons' spin–orbit coupling, with a core electron taken out of one atom in a supercell of 80 atoms, and the valence electrons relaxed (ΔSCF)", "program": "dft", "known_error": "In our tests without moments, this calculation in HSE06 missed 25 measured lines of B to Ti by 0.45 eV on average, mostly on the low side."}, "notes": ["The hole leaves the supercell charged. The DFT code adds 0.57 eV for its periodic images, with the electrons' permittivity of 3.7 to 4.1 that it gives in r²SCAN.", "Counted from the valence band's top, an energy tells as much of that top as of the atom's charge, and a spectrum that is counted from the Fermi level would lie higher.", "The energies are the calculation's own, with no measured line to set their scale. In the supercell, the DFT code's search for a lower state of the electrons was off. Satellites, vibrations and surfaces are left out.", "The remaining notes are on the crystal's structure and ground state.", "In a wide-gap oxide of Ti, V, Nb, Ta, Mo or W, the gap in r²SCAN is typically 0 to 15% below the measured edge of absorption, by our tests."], "values": {"binding_energy_from_the_valence_band_top_eV": 70.88, "counted_from": "the valence band's top"}, "structure": {"cell": {"a": 3.592, "b": 9.347, "c": 9.671}, "sites": [["Al", "8f", 0, 0.1405, 0.0557], ["Ti", "4c", 0, 0.8159, 0.25], ["O", "4c", 0, 0.2359, 0.25], ["O", "8f", 0, 0.0445, 0.617], ["O", "8f", 0, 0.3125, 0.5665]], "relaxed_in": "r²SCAN", "starting_structure": "a calculated one from the Materials Project"}, "ground_state": {"method": "r²SCAN", "program": "dft", "energy_above_hull_meV_per_atom": 23, "magnetic_order": "none"}, "notes_on_the_results": {"notes": ["The same calculation in plain r²SCAN gives 73.21 eV. Part of that difference is the core's own, and alike in all of the element's crystals."]}, "run_times": {"this_property": ["HSE06 single point (16 atoms, 30 k-points): 11 s on 16 vCPUs (AMD EPYC).", "r²SCAN DFPT permittivity and Born charges with their ground state (16 atoms, 80 k-points, further k-points of its own for the field's response): 9 s on 16 vCPUs (AMD EPYC).", "pydefect, image-charge correction: 1 s on 4 vCPUs (Intel Xeon).", "HSE06 ΔSCF core-level binding energy from a ground state and a spin-polarised core-hole run (80 atoms, 6 k-points): 22 min on 16 vCPUs (AMD EPYC).", "r²SCAN single point (16 atoms, 30 k-points): 9 s on 4 vCPUs (AMD EPYC).", "r²SCAN ΔSCF core-level binding energy from a ground state and a spin-polarised core-hole run (80 atoms, 6 k-points): 60 s on 16 vCPUs (AMD EPYC).", "Together these used 6.2 vCPU-hours."]}}